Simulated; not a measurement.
{"formula": "Ti3Co2Au", "space_group": "P4/mmm", "property": "magnetic ground state among collinear orders", "method": {"name": "r²SCAN", "program": "dft", "known_error": "On metals of V to Ni other than oxides and halides in our tests, it told rightly whether a magnet has a net moment or is an antiferromagnet in 82 of 96, made strong magnets' net moments 14% too large on average, and gave moments to 13 of 22 that have no magnetic order. Its competing phases and elements may have used any of our builds. Put on one zero, their energies agreed within 0.13 meV per atom in nine of ten, but about one magnetic run in fifty ended in another state."}, "notes": ["The moments are spins alone, and a site's is that within a sphere whose radius is about 0.4 of its atom's shortest bond.", "A label such as Ti1 counts that element's sites, in the structure's order.", "The values with spin–orbit coupling rest on a further run, with no atom moved and the spins started along c. All the others leave it out.", "The polarisation is averaged over about 0.1 eV.", "Moments that are too large can reverse the polarisation's sign, as they do in iron.", "r²SCAN puts the magnetic metals Cr, Fe and Co too low in energy beside many of their compounds, so one that has been made can seem unstable, most of all where that element is among its competing phases.", "In our tests r²SCAN made most magnetic metals' net moments too large, a few by over half. A weak moment can be several times too large, and even a large one may not be real."], "caution": "Some of these results are doubtful; see the notes after them.", "values": {"magnetic_order": "ferromagnetic", "kind_of_order_is_decided_in_this_method": false, "net_moment_μB_per_formula_unit": 2.59, "magnetisation_T": 0.35, "site_moments_μB": {"Ti1": -0.31, "Ti2": 0.2, "Co": 1.37}, "spin_polarisation_at_fermi_level_percent": 43, "with_spin_orbit": {"sizes_of_spin_moments_μB": {"Ti": {"from": 0.18, "to": 0.31}, "Co": 1.36}, "net_spin_moment_μB_per_formula_unit": 2.56}, "without_it_on_the_same_k_points": {"sizes_of_spin_moments_μB": {"Ti": 0.24, "Co": 1.36}, "net_spin_moment_μB_per_formula_unit": 2.67}, "list_of_orders": [{"order": "parallel spins", "energy_meV_per_magnetic_atom": 0}, {"order": "spins opposed in none of the Co–Co pairs at 2.95 Å, none at 2.96 Å and all at 7.05 Å", "energy_meV_per_magnetic_atom": 12.3}, {"order": "spins opposed in none of the Co–Co pairs at 2.95 Å, all at 2.96 Å and all at 7.05 Å", "energy_meV_per_magnetic_atom": 15.8}, {"order": "spins opposed in none of the Co–Co pairs at 2.95 Å, all at 2.96 Å and none at 7.05 Å", "energy_meV_per_magnetic_atom": 22}, {"order": "spins opposed in all of the Co–Co pairs at 2.95 Å, none at 2.96 Å and none at 7.05 Å", "energy_meV_per_magnetic_atom": 89}]}, "structure": {"cell": {"a": 2.949, "c": 10.018}, "sites": [["Ti", "1a", 0, 0, 0], ["Ti", "2g", 0, 0, 0.3036], ["Co", "2h", 0.5, 0.5, 0.1479], ["Au", "1d", 0.5, 0.5, 0.5]], "relaxed_in": "r²SCAN", "starting_structure": "a calculated one from the Alexandria database"}, "ground_state": {"method": "r²SCAN", "program": "dft", "energy_above_hull_meV_per_atom": 57}, "notes_on_the_results": {"notes": ["By their coarse meshes of k-points, the list's energies can be several meV off.", "The magnetic order is undecided, since the lowest states are too close to rank with confidence. One of them has opposed spins and no net moment, and the values are for another. The opposed moments on Ti are too small to count in the order's name, and over 0.5 μB they would make it ferrimagnetic.", "This is the lowest state found from 15 collinear starts. The list's distances and energies, per Co, are from rougher runs with fewer k-points, on the structure relaxed from parallel spins. With the two compared states relaxed and with the full k-points, the best other state lies 2.2 meV per Co higher. The list leaves out further states, from +41 up.", "The best other state, which lay at +12.3 meV per Co in the rougher runs, has relaxed into a structure that differs from the ground state's by a strain of up to 2.7% and shifts of up to 0.03 Å. A start with parallel spins that is relaxed from there reaches no clearly lower form."]}}